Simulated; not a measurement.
{"formula": "C15H13Cl2NO2", "space_group": "P-1", "property": "electric field gradients and quadrupole couplings", "method": {"name": "r²SCAN+rVV10", "program": "dft", "known_error": "In our tests on 74 crystals, 83 quadrupole couplings of various elements lay typically 10% from the measured ones, and within 25% four times in five, though small ones can be far off."}, "notes": ["The gradients are for atoms at rest. Vzz is the tensor's principal value of largest size. A coupling is the size of eQVzz/h, for the isotope's tabulated quadrupole moment Q (Stone, IAEA, INDC(NDS)-0833, 2021). A site's number counts its element's sites in the structure's order.", "Our tests had no ²H, and no ¹⁴N in a molecule. Where water or a CH₃, NH₃ or NH₄ group turns, a measured coupling is an average, and can be far smaller.", "The remaining notes are on the crystal's structure and ground state.", "In a crystal of molecules, the gap in r²SCAN+rVV10 was typically 35 to 45% narrower than by G₀W₀ in our tests."], "caution": "Some of these results are doubtful; see the notes after them.", "values": {"sites": {"C1": {"Vzz_1e21_V_per_m2": 4.95, "asymmetry": 0.02}, "C2": {"Vzz_1e21_V_per_m2": -2.83, "asymmetry": 0.33}, "C3": {"Vzz_1e21_V_per_m2": 1.95, "asymmetry": 0.36}, "C4": {"Vzz_1e21_V_per_m2": -1.29, "asymmetry": 0.58}, "C5": {"Vzz_1e21_V_per_m2": -3.72, "asymmetry": 0.91}, "C6": {"Vzz_1e21_V_per_m2": -1.56, "asymmetry": 0.89}, "C7": {"Vzz_1e21_V_per_m2": 2.99, "asymmetry": 0.16}, "C8": {"Vzz_1e21_V_per_m2": 2.88, "asymmetry": 0.2}, "C9": {"Vzz_1e21_V_per_m2": -1.64, "asymmetry": 0.3}, "C10": {"Vzz_1e21_V_per_m2": 2.56, "asymmetry": 0.07}, "C11": {"Vzz_1e21_V_per_m2": -3.07, "asymmetry": 0.93}, "C12": {"Vzz_1e21_V_per_m2": 3.15, "asymmetry": 0.98}, "C13": {"Vzz_1e21_V_per_m2": 2.86, "asymmetry": 0.04}, "C14": {"Vzz_1e21_V_per_m2": 2.56, "asymmetry": 0.3}, "C15": {"Vzz_1e21_V_per_m2": 2.55, "asymmetry": 0.35}, "H1": {"Vzz_1e21_V_per_m2": 2.79, "asymmetry": 0.08, "isotope": "2H", "quadrupole_coupling_size_MHz": 0.193, "highest_NQR_line_MHz": 0.149}, "H2": {"Vzz_1e21_V_per_m2": 2.93, "asymmetry": 0.08, "isotope": "2H", "quadrupole_coupling_size_MHz": 0.203, "highest_NQR_line_MHz": 0.156}, "H3": {"Vzz_1e21_V_per_m2": 2.78, "asymmetry": 0.09, "isotope": "2H", "quadrupole_coupling_size_MHz": 0.192, "highest_NQR_line_MHz": 0.148}, "H4": {"Vzz_1e21_V_per_m2": 2.73, "asymmetry": 0.02, "isotope": "2H", "quadrupole_coupling_size_MHz": 0.189, "highest_NQR_line_MHz": 0.143}, "H5": {"Vzz_1e21_V_per_m2": 2.7, "asymmetry": 0.01, "isotope": "2H", "quadrupole_coupling_size_MHz": 0.187, "highest_NQR_line_MHz": 0.141}, "H6": {"Vzz_1e21_V_per_m2": 2.74, "asymmetry": 0.09, "isotope": "2H", "quadrupole_coupling_size_MHz": 0.189, "highest_NQR_line_MHz": 0.146}, "H7": {"Vzz_1e21_V_per_m2": 3.4, "asymmetry": 0.22, "isotope": "2H", "quadrupole_coupling_size_MHz": 0.235, "highest_NQR_line_MHz": 0.189}, "H8": {"Vzz_1e21_V_per_m2": 2.91, "asymmetry": 0.06, "isotope": "2H", "quadrupole_coupling_size_MHz": 0.201, "highest_NQR_line_MHz": 0.154}, "H9": {"Vzz_1e21_V_per_m2": 2.83, "asymmetry": 0.08, "isotope": "2H", "quadrupole_coupling_size_MHz": 0.195, "highest_NQR_line_MHz": 0.15}, "H10": {"Vzz_1e21_V_per_m2": 2.87, "asymmetry": 0.05, "isotope": "2H", "quadrupole_coupling_size_MHz": 0.198, "highest_NQR_line_MHz": 0.151}, "H11": {"Vzz_1e21_V_per_m2": 2.82, "asymmetry": 0.08, "isotope": "2H", "quadrupole_coupling_size_MHz": 0.195, "highest_NQR_line_MHz": 0.15}, "H12": {"Vzz_1e21_V_per_m2": 2.89, "asymmetry": 0.05, "isotope": "2H", "quadrupole_coupling_size_MHz": 0.2, "highest_NQR_line_MHz": 0.153}, "H13": {"Vzz_1e21_V_per_m2": 2.92, "asymmetry": 0.07, "isotope": "2H", "quadrupole_coupling_size_MHz": 0.202, "highest_NQR_line_MHz": 0.155}, "O1": {"Vzz_1e21_V_per_m2": 15.4, "asymmetry": 0.4, "isotope": "17O", "quadrupole_coupling_size_MHz": 9.56, "highest_NQR_line_MHz": 2.78}, "O2": {"Vzz_1e21_V_per_m2": -14.7, "asymmetry": 0.03, "isotope": "17O", "quadrupole_coupling_size_MHz": 9.09, "highest_NQR_line_MHz": 2.73}, "N": {"Vzz_1e21_V_per_m2": -9.95, "asymmetry": 0.28, "isotope": "14N", "quadrupole_coupling_size_MHz": 4.92, "highest_NQR_line_MHz": 4.04}, "Cl1": {"Vzz_1e21_V_per_m2": 35.8, "asymmetry": 0.12, "Vzz_axis": "towards a neighbouring C", "isotope": "35Cl", "quadrupole_coupling_size_MHz": 70.8, "highest_NQR_line_MHz": 35.5}, "Cl2": {"Vzz_1e21_V_per_m2": 35.6, "asymmetry": 0.15, "Vzz_axis": "towards a neighbouring C", "isotope": "35Cl", "quadrupole_coupling_size_MHz": 70.2, "highest_NQR_line_MHz": 35.3}}}, "structure": {"cell": {"a": 8.272, "b": 9.43, "c": 10.006, "alpha": 114.32, "beta": 102.26, "gamma": 102}, "sites": [["C", "2i", 0.0315, 0.3658, 0.2723], ["C", "2i", 0.0194, 0.1665, 0.7674], ["C", "2i", 0.0308, 0.9168, 0.1526], ["C", "2i", 0.0432, 0.7976, 0.4743], ["C", "2i", 0.1048, 0.6509, 0.4418], ["C", "2i", 0.0948, 0.8788, 0.3804], ["C", "2i", 0.1938, 0.0375, 0.2148], ["C", "2i", 0.259, -0.0014, 0.4393], ["C", "2i", 0.2963, 0.3538, 0.9788], ["C", "2i", 0.3105, 0.0784, 0.3578], ["C", "2i", 0.3316, 0.5135, 0.099], ["C", "2i", 0.3921, 0.2604, 0.0154], ["C", "2i", 0.4648, 0.5247, 0.72], ["C", "2i", 0.4492, 0.5745, 0.2468], ["C", "2i", 0.492, 0.6817, 0.8362], ["H", "2i", 0.0914, 0.3534, 0.3731], ["H", "2i", 0.0561, 0.1174, 0.9613], ["H", "2i", 0.0897, 0.7361, 0.8042], ["H", "2i", 0.1057, 0.8847, 0.5977], ["H", "2i", 0.0987, 0.2405, 0.5524], ["H", "2i", 0.1246, 0.3719, 0.2109], ["H", "2i", 0.1673, 0.3892, 0.8067], ["H", "2i", 0.2324, 0.0978, 0.1493], ["H", "2i", 0.3462, 0.0296, 0.5524], ["H", "2i", 0.3761, 0.4812, 0.6041], ["H", "2i", 0.4394, 0.1698, 0.4034], ["H", "2i", 0.4229, 0.7588, 0.8125], ["H", "2i", 0.4683, 0.6974, 0.335], ["O", "2i", 0.0162, 0.4868, 0.6796], ["O", "2i", 0.2453, 0.6551, 0.5127], ["N", "2i", 0.1782, 0.2965, 0.8309], ["Cl", "2i", 0.2215, 0.6386, 0.0642], ["Cl", "2i", 0.3695, 0.0683, 0.8704]], "relaxed_in": "r²SCAN+rVV10", "starting_structure": "a measured one from the Crystallography Open Database"}, "ground_state": {"method": "r²SCAN+rVV10", "program": "dft", "energy_above_hull_meV_per_atom": 249, "magnetic_order": "none"}, "notes_on_the_results": {"notes": ["By Löwdin's projections, Cl1's p orbital along the axis of Vzz holds 1.26 electrons, and the two across it 1.93 each on average; Cl2's p orbital along the axis of Vzz holds 1.27 electrons, and the two across it 1.93 each on average. These counts move charge from anions to cations, so they compare only between sites with like neighbours, and to about 0.03 electron. In our tests such counts followed large changes of a gradient, but not always those of about 10%.", "Where the asymmetry is near 1, Vzz's sign and axis say little.", "The remaining notes are on the crystal's structure and ground state.", "Its volume ends 6% smaller than in the measured structure from which it began. The calculation leaves out thermal and zero-point expansion."]}, "run_times": {"this_property": ["r²SCAN+rVV10 single point with electric field gradients (66 atoms, 72 k-points): 24 s on 16 vCPUs (AMD EPYC).", "r²SCAN+rVV10 single point (66 atoms, 72 k-points): 70 s on 16 vCPUs (Intel Xeon).", "Together these used 25 vCPU-minutes."]}}